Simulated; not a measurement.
{"formula": "Li2CaSnBr6", "space_group": "R3", "property": "refractive index and optical absorption", "method": {"name": "r²SCAN+rVV10 by independent particles, moved to HSE06's gap, without excitons, local fields, phonons or spin–orbit coupling", "program": "dft", "known_error": "In our tests on 54 crystals with direct gaps over 1.2 eV, it missed the refractive index measured below the gap by 3% on average, while Abbe numbers were about a quarter too high, and absorption near the edge was often only half the measured."}, "notes": ["The onsets rest on HSE06's gap, which is too narrow in such halides, and leave out excitons, which lower a real edge and so take back part of that error. In our tests on five, that gap lay from 1.5 eV under the measured edge of absorption to 0.3 above it.", "Coordinates of k are in the reciprocal axes of the conventional cell.", "The remaining notes are on the crystal's structure and ground state.", "The gap of a halide in r²SCAN+rVV10 is typically 25 to 35% too narrow, by our tests.", "With spin–orbit coupling a gap in r²SCAN+rVV10 is usually too narrow, so it needn't be nearer the real one than the gap without."], "caution": "Some of these results are doubtful; see the notes after them.", "values": {"refractive_index_at_long_wavelengths": 2.0, "electronic_permittivity": 3.99, "refractive_index_at_589_nm": 2.08, "refractive_index_at_589_nm_by_polarisation": {"across c": 2.09, "along c": 2.05}, "birefringence_at_long_wavelengths": 0.028, "birefringence_at_589_nm": 0.031, "abbe_number": 17, "onset_of_direct_absorption_at_1_per_μm_eV": 4.06, "onset_above_band_gap_eV": 0.02, "onset_of_direct_absorption_at_10_per_μm_eV": 4.31, "direct_absorption_at_589_nm_per_μm": 0, "efficiency_of_an_ideal_solar_cell_0.5_μm_thick_by_direct_absorption_percent": 0.0}, "structure": {"cell": {"a": 7.104, "c": 19.08}, "sites": [["Li", "3a", 0, 0, 0], ["Li", "3a", 0, 0, 0.4976], ["Ca", "3a", 0, 0, 0.1935], ["Sn", "3a", 0, 0, 0.6947], ["Br", "9b", 0.0063, 0.3695, 0.259], ["Br", "9b", 0.007, 0.6208, 0.7593]], "relaxed_in": "r²SCAN+rVV10", "starting_structure": "a calculated one from the Alexandria database"}, "ground_state": {"method": "r²SCAN+rVV10", "program": "dft", "energy_above_hull_meV_per_atom": 28, "magnetic_order": "none"}, "notes_on_the_results": {"notes": ["Every transition is moved up by 0.52 eV, which makes the least direct gap 4.06 eV, as in HSE06. That is also its band gap, to within 0.02 eV.", "The transition across r²SCAN+rVV10's least direct gap, at the zone-boundary point k = (0, 0, 1.5), is allowed: its Kane energy 2|p|²/m is 1.04 eV, as a mean over polarisations (0.00 across c and 3.1 along c).", "Some polarisation reaches 1 per μm at 4.06 eV, and at 4.23 eV all of them do, a spread of 0.17 eV. By axis, it is first reached at 4.23 eV across c and 4.06 eV along c.", "Up to 11 eV, the mean ε₂, smoothed by 0.1 eV, has peaks of 7.7 at 4.7 eV, 6.3 at 6.0 eV and 4.6 at 9.4 eV.", "Spin–orbit coupling, which is left out, narrows the least direct gap by 0.08 eV, and may move the onsets by as much."]}, "run_times": {"this_property": ["HSE06 single point with band energies (10 atoms, 25 k-points, bands at 4 k-points): 14 s on 16 vCPUs (Intel Xeon).", "r²SCAN+rVV10 single point with independent-particle optics (10 atoms, 4×4×4 k-mesh, 91 bands, k·p interpolation between the k-points): 48 s on 4 vCPUs (Intel Xeon).", "r²SCAN+rVV10 single point with independent-particle optics (10 atoms, 4×4×4 k-mesh, 1 k-point for the optics, 30 empty bands): 52 s on 4 vCPUs (Intel Xeon).", "Together these used 10 vCPU-minutes."]}}